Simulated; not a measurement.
{"material": "amorphous Hf₅₉La₃₀Si₁₁ oxide", "family": "amorphous high-κ oxides", "design": {"base": "Hf", "second": "La", "second_percent": 30, "third": "Si", "third_percent": 11, "fourth": null, "fourth_percent": 0, "nitrogen": 0}, "nominal_atomic_percent": {"Hf": 20.7, "La": 10.53, "O": 64.91, "Si": 3.86}, "method": "One cell of this glass, which learned potentials quenched from the melt and DFT then relaxed. One cell's values scatter about the glass's. Springs kept the hot anions from pairing. So fast a quench leaves more disorder than a real glass has, and the composition may really crystallise or unmix. VASP then calculated the cells in r²SCAN+rVV10 at one k-point, without spin. A cell counts as relaxed if no force is over 0.15 eV/Å. A learned potential proposes how the ions follow a strain or a field, and directions in which it slides are pinned. That can leave one cell's modulus a fifth too high. The moduli are Voigt's averages, an upper bound. Neighbours are counted within 1.32 times the cation's usual distance to its three nearest anions, and their means are over the cations. The mean bond length averages each kind of bond's median. The formation energy is from the elements' crystals and molecules, whose runs had their own cutoff and k-meshes, with no correction. The electrons' responses are plain r²SCAN's. The spectrum is of independent electrons on a finer mesh, with the empty bands raised by HSE06's shift. Tauc's line is fitted where α is 30,000 to 200,000 per cm, and no gap is given where it ends well below the cells' lowest transitions. The index is at 633 nm, from ε∞ in a finite field, with that spectrum's dispersion.", "check_against_measurements": {"summary": "Against measurements on dense films and bulk glasses of oxides and oxynitrides, this method's mean error, and its root-mean-square error in a change, were: density 1% low and 5% (45 cases); Young's modulus 18% low and 21% (29 cases); index 1% high and 3% (34 cases); dielectric constant κ 3% low and 37% (76 cases); Tauc gap 13% low and 23% (31 cases, and 1 with no value). Over amorphous materials of all sorts, they were 1% high and 2% for 50 bond lengths, and 1% high and 13% for 53 coordination numbers. No formation energy or thermal conductivity was compared.", "properties": {"density": {"bar": "met", "least_change_taken_as_resolved": "12%"}, "Young's modulus": {"bar": "missed, with an error in a change of 21% (23% among films), against a bar of 11% and 64% for predicting no change", "least_change_taken_as_resolved": "26%"}, "refractive index": {"bar": "missed, with an error in a change of 4.1% among films, against a bar of 3.5% and 19% for predicting no change", "least_change_taken_as_resolved": "7%"}, "dielectric constant κ": {"bar": "missed, with an error in a change of 37% (45% among films), against a bar of 15% and 90% for predicting no change", "least_change_taken_as_resolved": "57%"}, "Tauc gap": {"bar": "missed, with an error in a change of 23%, against a bar of 9% and 39% for predicting no change", "least_change_taken_as_resolved": "26%"}, "mean bond length": {"bar": "missed, with an error in a change of 2.7% among films, against a bar of 2% and 22% for predicting no change", "least_change_taken_as_resolved": "4%"}, "mean coordination number": {"bar": "missed, with an error in a change of 13% (15% among films), against a bar of 10% and 69% for predicting no change", "least_change_taken_as_resolved": "17%"}}}, "known_limit": "In the comparison with measurements, five of nine films with much La or Zr had a calculated κ of 1.6 to 1.8 times the measured one, though two of LaLuO₃ had a third too little. So a rise in κ that comes from adding either may not be real.", "atoms_in_the_cell": {"Hf": 20, "La": 10, "O": 63, "Si": 4}, "density_g_per_cm3": 7.289, "youngs_modulus_gpa": 108.959, "mean_coordination": 6.176, "mean_bond_length_angstrom": 2.214, "formation_energy_ev_per_atom": -3.67, "static_dielectric_constant": 17.194, "refractive_index": 1.969, "tauc_gap_ev": 5.669, "bulk_modulus_gpa": 103.939, "shear_modulus_gpa": 41.108, "electronic_dielectric_constant": 3.776, "hse06_gap_between_levels_at_gamma_ev": 5.352, "failures": [], "structure_from_the_learned_potential": {"cubic_cell_side_angstrom": 11.174, "positions_angstrom": {"Hf": [[5.245, 2.856, 5.815], [1.326, 5.851, 2.793], [5.22, 10.861, 7.752], [1.465, 4.719, 10.228], [4.69, 1.554, 10.968], [2.922, 3.058, 8.147], [1.687, 3.739, 5.201], [4.35, 3.766, 3.005], [7.205, 10.042, 10.701], [9.208, 2.804, 5.637], [7.306, 4.14, 0.683], [7.676, 8.402, 5.153], [8.962, 5.853, 3.022], [9.572, 0.873, 10.99], [5.988, 7.756, 7.844], [3.15, 7.84, 9.483], [5.323, 4.784, 9.305], [7.747, 5.47, 6.445], [1.976, 0.322, 9.682], [7.938, 6.756, 10.272]], "La": [[2.675, 0.309, 5.046], [10.942, 8.809, 10.466], [3.354, 7.01, 5.142], [6.676, 0.597, 2.78], [1.607, 1.977, 1.895], [0.007, 6.381, 7.575], [2.768, 9.449, 1.557], [8.897, 10.4, 7.452], [11.111, 9.195, 3.565], [5.662, 6.953, 1.708]], "O": [[1.673, 2.431, 9.635], [7.135, 8.287, 0.435], [1.093, 9.688, 5.575], [4.17, 9.465, 5.56], [1.478, 6.632, 9.627], [4.902, 3.529, 7.771], [5.765, 0.078, 0.521], [10.637, 6.779, 2.931], [3.994, 2.66, 1.323], [4.552, 9.11, 8.531], [2.12, 8.004, 7.364], [5.12, 0.885, 6.2], [11.171, 2.823, 5.686], [6.094, 4.586, 2.214], [10.875, 4.491, 9.345], [7.614, 7.212, 3.552], [8.177, 6.056, 1.087], [0.208, 0.21, 10.615], [6.976, 5.913, 8.372], [3.965, 1.053, 9.027], [6.632, 0.018, 9.013], [3.441, 4.351, 9.848], [1.419, 5.773, 5.068], [8.819, 1.96, 3.747], [8.883, 7.138, 6.419], [9.168, 4.21, 7.519], [3.403, 5.559, 2.754], [5.958, 3.127, 10.528], [8.816, 1.222, 6.629], [2.934, 0.495, 0.282], [9.163, 4.066, 2.052], [1.989, 10.79, 7.704], [8.373, 10.853, 1.006], [10.398, 1.755, 1.535], [7.078, 3.557, 6.041], [9.741, 7.027, 9.56], [6.683, 9.448, 6.798], [8.38, 4.576, 10.101], [1.933, 7.81, 3.375], [1.21, 5.0, 0.91], [4.343, 10.821, 3.259], [6.529, 9.792, 4.097], [4.109, 4.396, 5.053], [6.231, 6.855, 5.995], [2.842, 2.301, 6.339], [8.926, 4.858, 4.814], [0.544, 9.01, 1.332], [4.579, 8.212, 3.337], [9.366, 2.264, 9.566], [1.783, 4.508, 7.47], [9.076, 10.401, 9.841], [5.649, 2.401, 3.865], [6.12, 5.713, 10.884], [4.456, 6.527, 8.518], [1.469, 11.115, 3.047], [0.853, 3.976, 3.325], [11.032, 9.106, 7.907], [9.206, 9.571, 5.069], [3.892, 7.786, 0.146], [7.302, 8.413, 9.176], [2.798, 2.475, 3.8], [7.897, 2.188, 1.227], [2.065, 9.457, 10.075]], "Si": [[9.427, 3.814, 9.115], [9.17, 2.49, 2.275], [1.277, 9.406, 7.154], [4.917, 9.579, 4.128]]}}, "structure_relaxed_by_dft": {"cubic_cell_side_angstrom": 11.147, "positions_angstrom": {"Hf": [[5.214, 2.845, 5.799], [1.323, 5.85, 2.805], [5.19, 10.823, 7.714], [1.457, 4.694, 10.219], [4.691, 1.541, 10.924], [2.918, 3.063, 8.13], [1.681, 3.734, 5.195], [4.35, 3.765, 2.987], [7.175, 10.01, 10.689], [9.178, 2.809, 5.617], [7.297, 4.127, 0.678], [7.658, 8.372, 5.145], [8.934, 5.84, 3.01], [9.538, 0.865, 10.966], [5.963, 7.74, 7.83], [3.142, 7.811, 9.466], [5.321, 4.764, 9.282], [7.705, 5.44, 6.427], [1.975, 0.33, 9.651], [7.914, 6.736, 10.251]], "La": [[2.659, 0.318, 5.029], [10.928, 8.794, 10.417], [3.364, 6.976, 5.139], [6.646, 0.598, 2.777], [1.611, 1.983, 1.878], [11.132, 6.362, 7.564], [2.773, 9.44, 1.54], [8.867, 10.393, 7.444], [11.083, 9.186, 3.545], [5.646, 6.919, 1.718]], "O": [[1.662, 2.446, 9.624], [7.13, 8.26, 0.455], [1.104, 9.661, 5.545], [4.175, 9.454, 5.589], [1.469, 6.618, 9.626], [4.897, 3.528, 7.746], [5.734, 0.055, 0.539], [10.606, 6.778, 2.937], [4.012, 2.657, 1.309], [4.53, 9.087, 8.518], [2.122, 7.972, 7.344], [5.111, 0.872, 6.161], [0.0, 2.797, 5.686], [6.093, 4.583, 2.219], [10.85, 4.474, 9.318], [7.587, 7.196, 3.536], [8.163, 6.039, 1.081], [0.206, 0.219, 10.564], [6.952, 5.901, 8.351], [3.949, 1.069, 8.993], [6.591, 0.012, 9.003], [3.433, 4.343, 9.819], [1.414, 5.765, 5.039], [8.791, 1.948, 3.735], [8.861, 7.104, 6.406], [9.141, 4.204, 7.493], [3.402, 5.555, 2.754], [5.953, 3.114, 10.498], [8.751, 1.237, 6.617], [2.93, 0.507, 0.274], [9.137, 4.054, 2.038], [2.026, 10.764, 7.668], [8.345, 10.821, 1.024], [10.383, 1.749, 1.525], [7.056, 3.543, 6.018], [9.713, 7.01, 9.521], [6.678, 9.423, 6.787], [8.354, 4.56, 10.067], [1.933, 7.804, 3.364], [1.226, 4.946, 0.936], [4.318, 10.799, 3.266], [6.518, 9.777, 4.104], [4.103, 4.403, 5.04], [6.2, 6.839, 5.975], [2.884, 2.309, 6.311], [8.897, 4.839, 4.796], [0.554, 8.97, 1.312], [4.576, 8.192, 3.353], [9.341, 2.242, 9.531], [1.772, 4.501, 7.419], [9.045, 10.359, 9.834], [5.642, 2.404, 3.846], [6.111, 5.698, 10.861], [4.437, 6.505, 8.497], [1.458, 11.094, 3.03], [0.826, 3.967, 3.328], [11.016, 9.104, 7.88], [9.192, 9.538, 5.075], [3.885, 7.76, 0.155], [7.258, 8.396, 9.171], [2.795, 2.483, 3.781], [7.881, 2.17, 1.205], [2.08, 9.447, 10.05]], "Si": [[9.403, 3.795, 9.083], [9.148, 2.477, 2.262], [1.295, 9.381, 7.124], [4.906, 9.563, 4.142]]}}, "run_times": ["melt and quench on the learned potential PET-MAD-S 1.6 (with VASP's single points, to correct its pressure), 6 runs (97 to 102 atoms): 4,172 to 11,183 s each on 4 vCPUs (AMD EPYC, Intel Xeon).", "r²SCAN+rVV10 relaxation in VASP, 6 runs (97 to 102 atoms): 709 to 2,314 s each on 16 vCPUs (AMD EPYC, Intel Xeon).", "r²SCAN response to a field in VASP, 4 runs (97 to 102 atoms): 1,216 to 4,374 s each on 16 vCPUs (AMD EPYC, Intel Xeon).", "r²SCAN+rVV10 force constants in VASP, 4 runs (97 to 102 atoms): 734 to 1,434 s each on 16 vCPUs (AMD EPYC, Intel Xeon).", "r²SCAN+rVV10 elastic constants in VASP, 6 runs (97 to 102 atoms): 1,402 to 3,711 s each on 16 vCPUs (AMD EPYC).", "HSE06 levels in VASP, 4 runs (97 to 102 atoms): 359 to 520 s each on 16 vCPUs (AMD EPYC).", "r²SCAN optical spectrum in VASP, 4 runs (97 to 102 atoms): 882 to 1,553 s each on 16 vCPUs (AMD EPYC)."]}